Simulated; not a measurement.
{"formula": "La3RuZn", "space_group": "P-1", "property": "Bader charges", "method": {"name": "r²SCAN, with Bader's analysis of the density", "program": "our DFT code", "known_error": "In our tests on over 100 crystals, our DFT code's and VASP's mean charges of an element differed by 0.01 e in the median, and by about 0.3 e at most, in perchlorates, where our DFT code's match a calculation with all the electrons."}, "notes": ["Sites are numbered by element in the order of the structure's list, and are given only where an element's atoms differ by 0.05 e or more.", "A Bader charge is not an oxidation state: in a salt it's usually smaller, and in an alloy it also counts how the atoms share the space.", "Our own script averages the atoms' charges, and gives any maximum of the density on a bond between two like atoms of a non-metal or metalloid to those atoms.", "Electrons between the atoms, as in an electride, count as an atom's unless the density has a maximum there."], "structure": {"cell": {"a": 5.808, "b": 6.777, "c": 8.707, "alpha": 99.93, "beta": 104.72, "gamma": 115.35}, "sites": [["La", "2i", 0.0493, 0.1874, 0.3346], ["La", "2i", 0.275, 0.8336, 0.1116], ["La", "2i", 0.3636, 0.4756, 0.7629], ["Ru", "2i", 0.2355, 0.1606, 0.9632], ["Zn", "2i", 0.3673, 0.7769, 0.4833]], "relaxed_in": "r²SCAN", "starting_structure": "a calculated one from the Alexandria database"}, "values": {"mean_charges_e": {"La": 0.96, "Ru": -1.64, "Zn": -1.24}, "charges_of_unlike_sites_e": {"La1": 0.95, "La2": 1.02, "La3": 0.91}, "mean_basin_volumes_Å3": {"La": 27.5, "Ru": 27.4, "Zn": 31.7}}, "ground_state": {"method": "r²SCAN", "program": "our DFT code", "energy_above_hull_meV_per_atom": 47, "magnetic_order": "none"}, "run_times": {"this_property": ["Our DFT code, r²SCAN single point with Bader charges (10 atoms, 360 k-points): 37 s on 16 vCPUs (AMD EPYC)."]}}